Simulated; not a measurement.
{"formula": "PtZnGa", "space_group": "Cm", "property": "relaxed structure and formation energy", "method": {"name": "r²SCAN", "program": "our DFT code", "known_error": "On alloys and other crystals with few anions or none in our tests, it missed measured formation enthalpies by 0.05 eV per atom and volumes by 1.5% on average. Its competing phases and elements may have used any of our builds. Put on one zero, their energies agreed within 0.13 meV per atom in nine of ten, but about one magnetic run in fifty ended in another state."}, "notes": ["A learned potential took the relaxation's first steps, and DFT finished it. No distortion of lower symmetry was looked for, except any that an order of spins or orbitals brings, so the crystal may be unstable against one.", "The values with spin–orbit coupling rest on a further run, with no atom moved. All the others leave it out. In our tests on six compounds, our DFT code and VASP differed by 0.01 eV per atom on average in the coupling's effect on the formation energy.", "The hull is built from a list of measured and predicted phases of these elements, in the same method. Most of those were relaxed by a learned potential and then loosely by DFT, which in a few left the potential's cell as it was.", "In our tests the cohesive energies of 22 transition metals missed by 0.4 eV per atom on average, and a compound carries its elements' errors in proportion.", "The states at the Fermi level are averaged over about 0.1 eV.", "A label such as Pt1 counts that element's sites, in the structure's order.", "The formation energy is relative to fcc Pt, hcp Zn and α-Ga."], "structure": {"cell": {"a": 7.422, "b": 4.269, "c": 7.293, "beta": 119.22}, "sites": [["Pt", "2a", 0, 0, 0], ["Pt", "2a", 0.4217, 0, 0.4667], ["Zn", "2a", 0.0447, 0, 0.377], ["Zn", "2a", 0.6027, 0, 0.8669], ["Ga", "2a", 0.3759, 0, 0.0923], ["Ga", "2a", 0.8186, 0, 0.6024]], "relaxed_in": "r²SCAN", "before_relaxation": {"source": "a calculated one from the Alexandria database", "space_group": "Cm", "cell": {"a": 7.487, "b": 4.343, "c": 7.348, "beta": 119.59}, "sites": [["Pt", "2a", 0, 0, 0], ["Pt", "2a", 0.4103, 0, 0.4609], ["Zn", "2a", 0.0324, 0, 0.3746], ["Zn", "2a", 0.5999, 0, 0.864], ["Ga", "2a", 0.3768, 0, 0.0884], ["Ga", "2a", 0.8109, 0, 0.5992]]}}, "values": {"formation_energy_eV_per_atom": -0.528, "energy_above_hull_meV_per_atom": 43, "cohesive_energy_eV_per_atom": 3.86, "band_gap_eV": 0.0, "states_at_fermi_level_per_eV_per_atom": 0.35, "unenhanced_sommerfeld_coefficient_mJ_per_K2_per_mol_of_atoms": 0.82, "density_g_per_cm3": 10.87, "volume_Å3_per_atom": 16.81, "magnetic_order": "none", "formation_energy_with_spin_orbit_eV_per_atom": -0.508, "band_gap_with_spin_orbit_eV": 0.0, "states_at_fermi_level_with_spin_orbit_per_eV_per_atom": 0.35, "dimensions_of_bonding": 3, "is_polar": true, "nearest_neighbours_Å": {"Pt–Ga": 2.53, "Pt–Zn": 2.53}, "neighbours": {"Pt1": "4 Ga (2 at 2.53 and 2 at 2.54 Å) and 4 Zn (1 at 2.60, 2 at 2.61 and 1 at 2.62 Å)", "Pt2": "4 Zn (2 at 2.53, 1 at 2.54 and 1 at 2.55 Å) and 4 Ga (1 at 2.58, 1 at 2.61 and 2 at 2.62 Å)", "Zn1": "4 Pt (2 at 2.53, 1 at 2.54 and 1 at 2.60 Å) and 5 Ga (2 at 2.81, 2 at 2.85 and 1 at 2.87 Å)", "Zn2": "4 Pt (1 at 2.55, 2 at 2.61 and 1 at 2.62 Å) and 6 Ga at 2.85 to 3.05 Å", "Ga1": "4 Pt (1 at 2.53, 2 at 2.54 and 1 at 2.58 Å) and 5 Zn (2 at 2.81, 2 at 2.85 and 1 at 2.87 Å)", "Ga2": "4 Pt (1 at 2.53, 1 at 2.61 and 2 at 2.62 Å) and 6 Zn at 2.85 to 3.05 Å"}, "shortest_distances_of_other_pairs_Å": {"Pt–Pt": 3.31, "Zn–Zn": 3.56, "Ga–Ga": 3.56}, "lowest_mixture_of_other_formulas": [{"formula": "PtGa2", "space_group": "Fm-3m", "share_of_atoms": 0.5, "formation_energy_eV_per_atom": -0.63, "structure_is_from": "the Materials Project"}, {"formula": "PtZn2", "space_group": "Cmcm", "share_of_atoms": 0.5, "formation_energy_eV_per_atom": -0.512, "structure_is_from": "Alexandria"}], "energy_above_that_mixture_meV_per_atom": 43}, "notes_on_the_results": {"notes": ["Another structure of this formula, one from Alexandria in space group P4_2/mmc, lies 8 meV per atom below the crystal. That structure has a formation energy of −0.536 eV per atom and 17.3 Å³ per atom, and is listed with 6 atoms in its primitive cell. On its own mesh of k-points, that structure's gap is zero in r²SCAN.", "No lower state came from starting with parallel spins."]}, "run_times": {"relaxation_and_ground_state": ["The learned potential PET-MAD, first guess at the structure, which DFT may not use (6 atoms): 10 s on 4 vCPUs (Intel Xeon).", "Our DFT code, r²SCAN single point, 5 runs (6 atoms): from 13 s (320 k-points, light settings) to 34 s (960 k-points) on 4 vCPUs (Intel Xeon), summing to 1.9 min.", "Our DFT code, r²SCAN relaxation, 2 runs (6 atoms): 21 s (360 k-points, 7 steps) and 35 s (960 k-points, 6 steps) on 16 vCPUs (Intel Xeon).", "Our DFT code, r²SCAN single point with band energies (6 atoms, 486 k-points, bands at 578 k-points): 30 s on 16 vCPUs (Intel Xeon).", "Our DFT code, r²SCAN single point with density of states (6 atoms, 196 k-points, 1,568-point k-mesh for the density of states): 10 s on 16 vCPUs (Intel Xeon).", "Our DFT code, r²SCAN+SOC single point with density of states (6 atoms, 196 k-points, 1,568-point k-mesh for the density of states): 42 s on 16 vCPUs (Intel Xeon).", "Together these used 45 vCPU-minutes."]}}